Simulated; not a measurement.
{"material": "amorphous SiO₂/largely crystalline HfO₂ with an oxide layer of 75% Dy and 25% Ti", "family": "dipole layers between amorphous silica and largely crystalline hafnia", "design": {"dopant": "Dy", "codopant": "Ti", "share": 25}, "added_cations_1e14_per_cm2": {"Dy": 5.44, "Ti": 1.81}, "method": "Learned potentials made this structure. NEP89 quenched the two films, and PET-MAD relaxed them, and then, with every mass set to 25 u, melted the middle of the stack at 5000 K, held it at 3200 K for 4.5 ps, cooled it to 1400 K in 9 ps and then to 100 K, and relaxed it. r²SCAN in our DFT code at 500 eV (PAW, Γ point, dipole correction) then relaxed it for up to 12 steps, towards 0.12 eV/Å. Atoms tagged 0 stayed where the potentials put them, and those tagged 2 moved as one body. The undoped stacks' and crystalline oxides' values were calculated beforehand in our DFT code, with the same PAW files. A threshold shift is the vacuum step of a blank, which is the same stack with a layer of HfO₂, less this stack's. The learned potential is poor for open 4f shells, so it melted Y in place of Dy, and only the DFT relaxation tells the two apart. There Dy is trivalent, with its 4f electrons held in the core, so their levels are left out of the gap.", "check_against_measurements": "This method missed its check: for six elements, differences between mean shifts were 0.32 V off, where 0.25 was allowed and predicting no change gives 0.44. That supports a large change's direction, and not its size. The other quantities are unchecked. Measured with Dy alone, in other stacks: about −0.25 V from a 1 nm cap, of which an unknown share reached the interface (Van Elshocht et al., Journal of Vacuum Science and Technology B 27, 209, 2009). Measured with Ti alone, in other stacks: about +0.25 V for 1 nm of its oxide (Maeng et al., Applied Physics Letters 96, 082905, 2010).", "limits": "There is no silicon channel, gate metal or fixed charge, and the layer was put at the interface by hand. The potentials have no explicit long-range electrostatics. PET-MAD's energies favour large dipoles more than r²SCAN's do, so it probably exaggerates differences between layers. The slab's free faces can set its gap. The melt's height is fixed by an assumed volume for each oxide, which the added thickness mostly repeats.", "note": "This is one small glass. Its step scatters from glass to glass by 0.6 to 1.2 V, depending on the layer, so only the mean of many is a prediction. A state's shares are as our DFT code divides it among the atoms, and another division would give other shares.", "caution": "Some of these results are doubtful; see the notes after them.", "zero_of_the_shifts": "The blank only adds HfO₂ to HfO₂, which should shift nothing, yet its vacuum step lies 0.26 ± 0.05 V from that of the stack with no layer, for an unknown cause. So the zero of these shifts is unsure by about that much, and those from the blank were mostly more negative than the measured ones. This layer's mean shift is negative from the blank and positive from the stack with no layer, so the calculation doesn't show which way it moves a threshold.", "threshold_shift_of_all_cells_V": {"mean": -0.188, "standard_error": 0.069, "cells": 127, "mean_from_the_stack_with_no_layer": 0.077}, "r2SCAN": {"vacuum_step_hafnia_less_silica_eV": -0.547, "slab_gap_eV": 3.28, "highest_filled_state_shares": {"O": 0.93, "Si": 0.0, "Hf": 0.06, "Ti": 0.0, "Dy": 0.01}, "lowest_empty_state_shares": {"O": 0.27, "Si": 0.0, "Hf": 0.07, "Ti": 0.64, "Dy": 0.02}, "threshold_shift_V": -0.804, "largest_force_left_eV_per_angstrom": 0.428, "dopants": {"Dy": {"effective_coordination_number": 5.64, "oxygen_bond_angstrom": 2.274, "share_of_its_oxygens_on_Si": 0.46, "share_of_its_oxygens_on_Hf": 0.61}, "Ti": {"effective_coordination_number": 4.66, "oxygen_bond_angstrom": 1.869, "share_of_its_oxygens_on_Si": 0.3, "share_of_its_oxygens_on_Hf": 0.6}}, "Si_O_Si_bridges": 40, "oxygens_on_one_Si": 16, "O_O_bonds": 0}, "structure_from_the_learned_potentials": {"cell_angstrom": [10.5, 10.5, 29.0], "elements": "O O O O Si O O Si O Si O Si O O O O O Si Si O O Si Si Si O Si O O O Si O O O Si Si O O O Si O Si O O Si O Si O O Si O O O O O Si O O O O O O Si O Si Si O O O Si O O Si O O Hf O O O O O Hf O Hf Hf O O O Hf Hf O Hf Hf O O Hf Hf O O O O O O O O O Hf O O Hf Hf O O O O O O O Hf O O O Hf Hf Hf O Hf Hf O O O Hf O O O Hf O O O Hf O Hf O Hf O O Ti Dy Ti O O O O Dy O O O O Dy O O O O Dy Dy Dy", "tags": "111010101100111010101010011111110101000001110000000000011001110011110001112212122212112122222111111122121221212212112121112111222212211221112122111111111111111111111", "positions_angstrom": [[3.368, 5.625, 11.793], [1.024, 9.915, 12.234], [9.625, 4.772, 13.292], [5.884, 2.443, 5.6], [9.719, 1.684, 10.656], [0.564, 1.267, 5.514], [8.257, 3.161, 15.34], [8.22, 1.629, 8.4], [7.595, 8.177, 9.81], [4.178, 5.105, 10.521], [4.979, 0.571, 7.365], [3.121, 4.092, 7.782], [7.347, 8.557, 20.052], [1.009, 6.324, 9.228], [0.187, 6.699, 11.645], [8.508, 2.124, 5.36], [2.199, 10.354, 14.778], [9.2, 8.319, 5.977], [1.428, 7.871, 9.047], [8.0, 7.351, 5.371], [5.624, 1.12, 9.814], [5.835, 0.018, 8.618], [8.228, 7.468, 16.537], [1.862, 1.843, 8.877], [3.276, 1.653, 5.731], [4.437, 7.683, 9.186], [8.485, 2.281, 9.833], [3.3, 4.896, 9.165], [0.061, 4.316, 10.811], [10.364, 5.843, 10.299], [5.079, 6.495, 10.098], [8.971, 6.089, 9.478], [7.012, 6.582, 7.648], [0.023, 3.817, 12.403], [3.934, 6.487, 6.269], [0.438, 8.79, 9.929], [9.583, 1.3, 7.596], [5.411, 6.386, 5.575], [4.66, 1.943, 6.549], [0.157, 7.94, 5.328], [6.974, 6.236, 6.046], [9.337, 0.127, 10.774], [3.13, 1.84, 9.921], [7.99, 1.669, 14.854], [1.915, 0.639, 7.785], [9.534, 1.0, 5.993], [1.792, 3.168, 7.914], [2.84, 7.321, 5.41], [8.152, 7.243, 8.608], [7.395, 0.229, 8.212], [2.162, 9.77, 5.524], [4.149, 7.168, 7.711], [7.429, 4.682, 5.728], [3.195, 5.057, 6.494], [1.643, 8.293, 5.907], [4.682, 1.388, 12.196], [5.283, 10.373, 14.501], [9.048, 9.944, 5.726], [7.467, 2.858, 7.642], [6.416, 9.889, 12.147], [4.911, 3.642, 10.75], [5.78, 0.552, 13.102], [4.41, 3.12, 7.638], [1.981, 0.748, 6.14], [4.576, 2.028, 10.672], [0.618, 1.747, 9.875], [5.27, 9.071, 9.075], [9.204, 8.636, 12.186], [7.337, 3.072, 6.033], [9.196, 7.953, 7.58], [1.437, 8.235, 7.504], [10.322, 9.457, 11.29], [4.022, 9.004, 19.731], [0.405, 8.784, 19.926], [2.24, 0.498, 23.245], [0.488, 6.897, 23.669], [9.252, 3.344, 17.992], [2.244, 9.745, 21.66], [8.633, 8.387, 15.245], [5.741, 9.752, 21.657], [9.239, 0.499, 23.243], [5.741, 7.225, 21.858], [2.093, 9.108, 18.914], [5.74, 0.502, 23.241], [6.354, 3.506, 17.663], [3.66, 9.501, 16.88], [5.74, 1.975, 21.851], [7.678, 2.008, 18.394], [7.492, 8.339, 22.14], [7.491, 4.457, 23.614], [5.74, 5.752, 23.246], [0.492, 3.084, 22.143], [3.992, 4.456, 23.617], [0.244, 3.037, 20.066], [9.027, 9.523, 19.52], [0.617, 2.253, 18.307], [4.417, 4.974, 17.911], [6.052, 9.23, 17.749], [6.649, 6.977, 16.493], [2.476, 7.166, 18.45], [0.491, 4.454, 23.614], [9.241, 7.22, 21.848], [8.921, 6.018, 16.193], [7.494, 6.899, 23.668], [4.368, 6.151, 19.991], [7.491, 3.089, 22.14], [2.241, 7.218, 21.854], [0.825, 1.558, 16.271], [3.989, 8.337, 22.144], [9.316, 4.695, 19.573], [7.491, 9.707, 23.616], [0.489, 9.704, 23.611], [9.559, 0.663, 18.269], [2.241, 1.968, 21.853], [2.027, 0.725, 18.512], [7.474, 3.253, 20.023], [3.988, 6.897, 23.673], [5.847, 4.806, 19.607], [9.242, 1.971, 21.853], [7.582, 5.694, 19.099], [4.259, 3.287, 19.934], [2.504, 5.357, 19.402], [3.99, 3.088, 22.142], [7.343, 4.665, 16.199], [2.188, 3.612, 18.15], [5.357, 0.146, 16.482], [2.24, 5.748, 23.246], [5.74, 4.503, 21.659], [3.99, 1.648, 23.669], [3.992, 9.706, 23.618], [4.176, 2.978, 17.964], [7.49, 1.649, 23.666], [9.238, 9.748, 21.658], [3.852, 1.627, 16.415], [5.843, 9.988, 19.596], [9.242, 4.497, 21.656], [0.49, 1.646, 23.672], [0.504, 5.665, 19.51], [2.583, 8.314, 15.213], [8.835, 8.419, 17.75], [9.24, 5.75, 23.24], [7.398, 0.938, 16.293], [0.492, 8.334, 22.14], [2.243, 4.496, 21.661], [7.601, 0.551, 19.771], [7.432, 8.474, 11.644], [4.685, 7.345, 17.862], [2.302, 0.487, 16.509], [1.197, 9.268, 16.957], [6.938, 1.584, 13.629], [9.345, 0.83, 14.524], [3.708, 8.099, 13.569], [9.548, 6.84, 13.685], [1.361, 3.242, 13.077], [3.89, 6.992, 15.904], [9.784, 2.299, 12.144], [1.121, 7.463, 14.197], [5.451, 6.846, 14.351], [5.513, 1.207, 18.385], [7.114, 7.18, 12.8], [6.078, 4.902, 14.824], [2.918, 8.042, 9.808], [9.715, 10.046, 16.292], [0.881, 1.23, 13.623], [2.249, 7.419, 12.164]]}, "structure_after_r2SCAN": {"cell_angstrom": [10.5, 10.5, 29.0], "elements": "O O O O Si O O Si O Si O Si O O O O O Si Si O O Si Si Si O Si O O O Si O O O Si Si O O O Si O Si O O Si O Si O O Si O O O O O Si O O O O O O Si O Si Si O O O Si O O Si O O Hf O O O O O Hf O Hf Hf O O O Hf Hf O Hf Hf O O Hf Hf O O O O O O O O O Hf O O Hf Hf O O O O O O O Hf O O O Hf Hf Hf O Hf Hf O O O Hf O O O Hf O O O Hf O Hf O Hf O O Ti Dy Ti O O O O Dy O O O O Dy O O O O Dy Dy Dy", "tags": "111010101100111010101010011111110101000001110000000000011001110011110001112212122212112122222111111122121221212212112121112111222212211221112122111111111111111111111", "positions_angstrom": [[3.583, 5.628, 11.87], [0.99, 9.767, 12.168], [9.684, 4.653, 13.187], [5.884, 2.443, 5.6], [9.727, 1.598, 10.646], [0.564, 1.267, 5.514], [8.409, 2.98, 15.146], [8.22, 1.629, 8.4], [7.558, 8.188, 9.755], [4.237, 5.11, 10.486], [4.979, 0.571, 7.365], [3.121, 4.092, 7.782], [7.614, 8.336, 19.795], [0.994, 6.258, 9.14], [0.219, 6.612, 11.58], [8.508, 2.124, 5.36], [2.31, 10.152, 14.565], [9.2, 8.319, 5.977], [1.389, 7.814, 9.021], [8.0, 7.351, 5.371], [5.64, 1.156, 9.774], [5.835, 0.018, 8.618], [8.37, 7.232, 16.404], [1.862, 1.843, 8.877], [3.276, 1.653, 5.731], [4.417, 7.698, 9.174], [8.506, 2.247, 9.841], [3.293, 4.889, 9.184], [0.094, 4.238, 10.702], [10.367, 5.774, 10.238], [5.096, 6.505, 10.05], [8.958, 6.074, 9.468], [7.012, 6.582, 7.648], [0.106, 3.736, 12.301], [3.934, 6.487, 6.269], [0.37, 8.694, 9.898], [9.583, 1.3, 7.596], [5.411, 6.386, 5.575], [4.66, 1.943, 6.549], [0.157, 7.94, 5.328], [6.974, 6.236, 6.046], [9.299, 0.055, 10.762], [3.138, 1.872, 9.911], [8.146, 1.495, 14.654], [1.915, 0.639, 7.785], [9.534, 1.0, 5.993], [1.792, 3.168, 7.914], [2.84, 7.321, 5.41], [8.152, 7.243, 8.608], [7.395, 0.229, 8.212], [2.162, 9.77, 5.524], [4.149, 7.168, 7.711], [7.429, 4.682, 5.728], [3.195, 5.057, 6.494], [1.643, 8.293, 5.907], [4.716, 1.404, 12.148], [5.363, 10.287, 14.31], [9.048, 9.944, 5.726], [7.467, 2.858, 7.642], [6.379, 9.85, 11.932], [4.966, 3.655, 10.71], [5.848, 0.499, 12.951], [4.41, 3.12, 7.638], [1.981, 0.748, 6.14], [4.598, 2.045, 10.638], [0.624, 1.649, 9.86], [5.219, 9.095, 9.08], [9.139, 8.498, 12.142], [7.337, 3.072, 6.033], [9.196, 7.953, 7.58], [1.437, 8.235, 7.504], [10.237, 9.351, 11.261], [4.271, 8.769, 19.47], [0.658, 8.551, 19.684], [2.5, 0.252, 22.984], [0.747, 6.651, 23.409], [9.505, 3.105, 17.74], [2.503, 9.499, 21.4], [8.604, 8.218, 15.106], [6.001, 9.506, 21.397], [9.499, 0.254, 22.982], [6.0, 6.979, 21.598], [2.343, 8.878, 18.701], [6.0, 0.256, 22.981], [6.564, 3.303, 17.434], [3.86, 9.242, 16.635], [6.0, 1.729, 21.591], [7.919, 1.8, 18.134], [7.751, 8.093, 21.88], [7.751, 4.211, 23.354], [6.0, 5.506, 22.985], [0.752, 2.839, 21.882], [4.251, 4.21, 23.357], [0.496, 2.768, 19.817], [9.29, 9.308, 19.274], [0.835, 2.046, 18.04], [4.612, 4.748, 17.658], [6.282, 8.982, 17.484], [6.894, 6.57, 16.636], [2.677, 6.95, 18.167], [0.75, 4.209, 23.354], [9.501, 6.974, 21.588], [9.098, 5.844, 15.86], [7.753, 6.653, 23.407], [4.618, 5.958, 19.704], [7.751, 2.843, 21.88], [2.5, 6.972, 21.594], [1.082, 1.424, 15.979], [4.249, 8.091, 21.884], [9.571, 4.445, 19.34], [7.75, 9.461, 23.355], [0.749, 9.458, 23.351], [9.798, 0.427, 17.965], [2.5, 1.722, 21.593], [2.216, 0.49, 18.253], [7.737, 2.998, 19.764], [4.248, 6.652, 23.412], [6.096, 4.605, 19.357], [9.501, 1.725, 21.593], [7.868, 5.463, 18.997], [4.509, 3.064, 19.692], [2.753, 5.127, 19.132], [4.25, 2.842, 21.882], [7.426, 4.518, 15.932], [2.422, 3.377, 17.918], [5.567, -0.084, 16.28], [2.5, 5.502, 22.986], [6.0, 4.257, 21.399], [4.249, 1.402, 23.408], [4.251, 9.46, 23.358], [4.406, 2.748, 17.736], [7.749, 1.403, 23.406], [9.498, 9.502, 21.397], [4.047, 1.396, 16.198], [6.102, 9.733, 19.342], [9.501, 4.252, 21.396], [0.75, 1.4, 23.412], [0.763, 5.408, 19.26], [2.729, 8.097, 15.112], [9.117, 8.169, 17.54], [9.5, 5.505, 22.98], [7.567, 0.731, 16.054], [0.751, 8.088, 21.88], [2.502, 4.251, 21.401], [7.846, 0.318, 19.476], [7.356, 8.374, 11.596], [4.877, 7.101, 17.543], [2.508, 0.281, 16.276], [1.401, 9.057, 16.734], [7.098, 1.438, 13.415], [9.503, 0.646, 14.334], [3.715, 8.044, 13.375], [9.618, 6.71, 13.64], [1.491, 3.196, 12.91], [4.051, 6.691, 15.539], [9.87, 2.216, 12.116], [1.16, 7.369, 14.098], [5.039, 6.234, 13.598], [5.723, 0.965, 18.146], [6.869, 7.024, 12.599], [6.154, 4.688, 14.573], [2.881, 7.998, 9.786], [9.905, 9.775, 16.039], [1.028, 1.188, 13.594], [2.172, 7.558, 12.081]]}, "notes_on_the_results": {"known_limit": "Where our DFT code holds a lanthanide's 4f shell in the core, it uses pslibrary's PAW files with an added f projector. That projector was set by agreement with VASP, so a repeat in VASP isn't wholly independent. "}, "run_times": ["melt and quench of 2 cells with the learned potential PET-MAD, 64 runs (165 atoms): 1,990 to 5,839 s each on 4 vCPUs (AMD EPYC, Intel Xeon).", "r²SCAN relaxation in our DFT code, 128 runs (165 atoms): 114 to 1,464 s each on 16 vCPUs (AMD EPYC, Intel Xeon).", "HSE06 single point in our DFT code, 4 runs (165 atoms): 517 to 882 s each on 16 vCPUs (AMD EPYC)."]}